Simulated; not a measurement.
{"title": "A matched pair for the selective deposition of Ru: Ru(EtCp)₂, with HCOOH as the inhibitor, on Ru(0001) and on SiOCH", "precursor": "Ru(EtCp)₂ [bis(ethylcyclopentadienyl)ruthenium]", "inhibitor": "HCOOH [formic acid]", "co-reactant": "H₂ [hydrogen]", "series": ["Selective deposition: Ru(EtCp)₂ [bis(ethylcyclopentadienyl)ruthenium], after each inhibitor, on two surfaces. The first is bare Ru(0001), and the second is methylated amorphous SiO₂ (a model of SiOCH), with 2.8 Si–CH₃ and 1.4 OH per nm²"], "method": "Plane-wave PAW DFT, on periodic slabs. Learned potentials quenched any glass and proposed the poses and paths, and r²SCAN+rVV10 refined the lowest, so it gives the structures, bond lengths and charges. The other functionals' energies are single points on those structures, with hybrids only where the slab has a gap. A lower pose or path may exist, and only a few sorts of first reaction were searched. On a layer those were up to three sorts at what is left of the surface, and one attack on the inhibitor.", "known_errors": "Such calculations failed our test of whether they predict a measured selectivity. A kinetic rule, which we fixed beforehand, turned their energies into a call of growth on one surface, on the other, or with no selectivity. It was right for 22 of 50 published cases (44%), where always saying “no selectivity” is right for 25. Of the 25 selective cases it got 6 and had 3 backwards, and it called 9 of the other 25 selective. Where all the functionals agreed it was right for 19 of 38. On 24 further cases it got 11, as does that same guess. This tests the slabs, the energies and that rule together, and says nothing of any one energy's accuracy. The simpler comparisons of rates that are given here weren't tested themselves, and neither they nor the methods' agreement should be read as a forecast of whether or where a film grows. Each surface is one small, ideal patch, which is taken to stay as it is. A rate is that of the most reactive site that was found, however scarce, so a face with few such sites can seem as reactive as one with many. Steps, grain boundaries, dirt, later reactions, the precursor's decomposition in the gas and the growth of nuclei are left out, so a ratio of first steps' rates isn't a film's selectivity. This method's transition states missed our check against measurements: r²SCAN+rVV10 put 18 of 19, mostly of small molecules on silicon and metals, lower against the gas than experiments do, and was off by 0.38 eV on average (76% of their mean size, or 3.7 decades in a rate at 250 °C), and rev-vdW-DF2 by 0.30 eV (59%). A second check judged r²SCAN+rVV10's mean errors by pass marks that we fixed beforehand. Its measurements are mostly of small molecules, and its desorptions mostly of weakly bound ones, near 200 K. The 55 free-energy barriers to desorption from metals were 22% off, mostly too high, which passes, but is no better than guessing one value for all (rev-vdW-DF2 was 30% off, mostly too low, and misses). Without Au and Ag r²SCAN+rVV10's error is 32%, which would miss. The 31 on bare oxides and graphite were 18% off, which passes (rev-vdW-DF2 was 29% off, and misses). The 20 prefactors of desorption were 1.5 decades off, mostly too high, which only just passes, but is no better than guessing one value for all. The 16 free-energy barriers to a first reaction on metals were 26% off, mostly too low, which misses (rev-vdW-DF2 was 26% off, mostly too low, and misses). The 14 free-energy barriers to a layer's decomposition on metals were 51% off, mostly too high, which misses, and is no better than guessing one value for all (rev-vdW-DF2 was 50% off, and misses). The worst was four times too high, in a perfect layer that left its fragments no free site, and 3 more layers gave no value. The 10 chances that a precursor reacts at a collision were 4.2 decades off, too high in 8, which misses, and is no better than guessing one value for all (rev-vdW-DF2 was 4.0 decades off, too high in 8, and misses). About half of those references are our estimates from the dose that saturates a face, whereas the calculation is for its best site. The 12 chances that H₂ or CH₄ reacts at a collision with a metal were 1.6 decades off, too high in 12, which passes (rev-vdW-DF2 was 1.0 decades off, too high in 10, and passes). The 43 full layers' densities were 27% off, which misses. On metals the outcome was right for 42 of 43 molecules that react on heating, and 18 of 27 that leave whole, which misses. Another 5 of its slowest cases hadn't ended. No rate was checked for a precursor of Mo, Ru or Hf, on a native oxide, or for any precursor on a layer. The SiOCH slab may not be in its lowest form. ", "definitions": "Energies are electronic ones, in eV, with no zero-point term. A binding energy, a top and a reaction energy count from the surface and the molecule apart, and are negative where they lie lower. A reaction's top is its highest saddle, or what stands in for one, and its products may lie higher still. Its barrier is that top above the whole molecule's bound state, as it's given. No barrier was searched between that state and the gas or a path's start, so the desorption barrier is taken as the binding's size. A reaction's values are those of the site where its path was followed, and its product may lie lower at another. A table of the fastest reaction's rates takes each method's own fastest at each temperature. But on a layer each reaction's way in from the gas was followed too, and gives the top where it's the harder step. A layer's loss counts from the intact layer, with any co-reactant apart. It's that of one of the better-held molecules, so a weaker one may go sooner, and the last ones later. A method that has no value for it is given r²SCAN+rVV10's in the fates. Those and the uptakes are a freshly dosed layer's, before any co-reactant. A star marks what is bound to the surface, and ·H a molecule or ligand that has taken up a hydrogen.", "rates": {"about": "Rates are by transition-state theory, from each named method's energies on r²SCAN+rVV10's structures, with a value for each temperature. The spread is the range of the methods' logarithms. rev-vdW-DF2 and optB88-vdW are close kin, so their agreement shows little. Gases are ideal, with their translation, rigid rotation, symmetry number and spin. Calculated vibrations are r²SCAN+rVV10's harmonic ones, of the whole molecule and of the surface's light atoms that it engages. A small imaginary one counts as real, and any under 50 cm⁻¹ is raised to that. Estimated vibrations come from a rule of ours, which turns a gas's rigid motions into soft vibrations and is fitted to calculated ones, so their prefactors are only typical ones. On 919 calculated states, most of them outside that fit, it misses the free energy's thermal part by 12% on average (about 13-fold in a rate at 280 °C), and by far more with bulky ligands, so it's shifted to match a like calculated state where there is one. For a bulky precursor that is bonded or reacting on an insulator's layer, that shift instead comes from fits of ours to how tightly its structure is held, made on about 4,000 calculated states. With each face left out in turn, they miss those states' thermal part by 5% on average (about threefold in a rate at 250 °C). They're less sure in the most crowded states, and at a top that is no saddle. On a conductor's layer the same fits are used, and are less sure, since they were made on insulators. They're corrected there by half of their mean miss on the clean face, for that precursor or else for others. Every site is taken to cover 0.2 nm², to match the calculated one, to ignore its neighbours and to trap each molecule that strikes it while it's empty. Desorption follows from that by detailed balance. “At once” marks a constant over kT/h, about 10¹³ s⁻¹, where this theory fails and no spread is given. A reaction's rate is how fast an unreacted site is converted for good, if that were its only reaction. A product can fall back until its by-product leaves, or until a further step uses it up, which is assumed to take a second. Only the time that a site spends unreacted is counted, so a rate can exceed that step's. A layer's group that leaves as a molecule counts as lost only once it's in the gas. An H atom that splits off an arriving molecule on a metal is assumed not to return. The rate includes the wait for a molecule, so it can't exceed the collisions, and methods that all reach that limit may still differ on the barrier. Tunnelling, other conformers and a weakly bound molecule's free gliding are left out, so the spread isn't the whole error. These are single steps on an ideal face, and not rates of growth.", "celsius": [150, 250, 350], "pressures_Pa": {"precursor": 10, "inhibitor": 100, "co-reactant": 100}}, "surfaces": {"Ru(0001)": {"is": "bare Ru(0001)", "work_function_eV": {"r²SCAN+rVV10": 5.15}}, "SiOCH": {"is": "methylated amorphous SiO₂ (a model of SiOCH), with 2.8 Si–CH₃ and 1.4 OH per nm²", "note": "This is one patch of 1.5 nm² of one glass, whose sites differ from each other and from other patches'. It has strained small rings, and hollows about 5 Å deep. Its methyls are all on top, where a real low-k film also has them inside, and often pores.", "slab's_band_edges_from_the_vacuum_eV": {"r²SCAN+rVV10": {"highest_filled": -7.73, "lowest_empty": -1.43}, "HSE06-D3(BJ)": {"highest_filled": -8.57, "lowest_empty": -1.24}}}}, "precursor_on_the_clean_surfaces": {"Ru(0001)": {"cell": "1.01 nm², 64 atoms before the gas, 3×3 k-points and 510 eV", "doubts": ["Some of these results are doubtful; see the notes after them."], "whole_molecule": {"held_by": "3 bonds between its Ru and the face's Ru and 5 bonds between its C and the face's Ru", "shortest_distances_Å": {"its Ru to the face's Ru": 2.56, "its C to the face's Ru": 2.14}, "its_most_stretched_bond": "Ru–C, by 114%", "bader_charge_of_the_bound_molecule_e": -0.38, "binding_energy_eV": {"r²SCAN+rVV10": -3.15, "rev-vdW-DF2": -2.7, "optB88-vdW": -2.62, "spread": "0.53 eV (17%)"}, "vibrations": "calculated", "desorption": {"log10_prefactor_per_second_at_250_C": 18.1, "log10_rate_constant_per_second": {"r²SCAN+rVV10": [-20.3, -13.0, -8.0], "rev-vdW-DF2": [-15.0, -8.6, -4.3], "optB88-vdW": [-14.0, -7.9, -3.7], "spread": [6.3, 5.1, 4.3]}}}, "fastest_reaction_by_r²SCAN+rVV10_at_250_C": {"equation": "Ru(EtCp)₂ → C₁₄H₁₇Ru* + H*, by C–H scission", "doubts": ["Its top is the highest structure on the lowest way through all that DFT's search calculated, and may be no true saddle.", "Some of these results are doubtful; see the notes after them."], "sort": "scission of one of its C–H bonds", "lengths_at_its_top_Å": {"C–H, parting": 1.44}, "bader_charge_of_the_gas's_atoms_at_its_end_e": -0.59, "reaction_energy_eV": {"r²SCAN+rVV10": -3.94, "rev-vdW-DF2": -3.44, "optB88-vdW": -3.31, "spread": "0.63 eV (16%)"}, "vibrations": "calculated", "log10_prefactor_per_second_at_250_C": 13.0, "notes_on_the_results": {"doubts": ["An approximate top stands in for its transition state, so its rate is rough.", "On its path the molecule comes near its periodic image, so the values include that contact."]}}, "other_reactions": [{"equation": "Ru(EtCp)₂ → Ru(EtCp)* + EtCp*", "no_result": "DFT followed it, but its top, its product or its rate was unsound, so its values are left out. As calculated it wasn't clearly faster than those that are given, though it might be."}], "notes_on_the_results": {"doubts": ["The bound molecule comes within 2.3 Å of its periodic image, so its energy includes that contact.", "The bound molecule has a bond far longer than in the gas (Ru–C, by 114%), so it's only loosely called whole. Its binding, and the barriers that count from it, are those of a molecule that has already opened or partly come apart."]}}, "SiOCH": {"cell": "1.45 nm², 109 atoms before the gas, 1×1 k-points and 540 eV", "whole_molecule": {"held_by": "no bond or hydrogen bond, going by distances", "shortest_distances_Å": {"its C to the face's H": 2.1}, "bader_charge_of_the_bound_molecule_e": 0.03, "binding_energy_eV": {"r²SCAN+rVV10": -0.84, "rev-vdW-DF2": -0.77, "optB88-vdW": -1.1, "HSE06-D3(BJ)": -0.97, "ωB97M-V": -0.9, "spread": "0.33 eV (39%)"}, "vibrations": "calculated", "desorption": {"log10_prefactor_per_second_at_250_C": 17.3, "log10_rate_constant_per_second": {"r²SCAN+rVV10": [8.6, 10.3, 11.4], "rev-vdW-DF2": [9.3, 10.9, 11.9], "optB88-vdW": [5.5, 7.8, 9.3], "HSE06-D3(BJ)": [7.0, 9.0, 10.3], "ωB97M-V": [7.8, 9.6, 10.8], "spread": [3.8, 3.1, 2.6]}}}, "fastest_reaction_by_r²SCAN+rVV10_at_250_C": {"equation": "O–H* + Ru(EtCp)₂ → O–Ru(EtCp)* + EtCpH", "doubts": ["Some of these results are doubtful; see the notes after them."], "sort": "exchange of its EtCp with the face's O–H", "lengths_at_its_top_Å": {"O–H, parting": 1.24, "H–C, forming": 1.35, "Ru–O, forming": 2.17}, "reaction_energy_with_the_by_product_in_the_gas_eV": {"r²SCAN+rVV10": 1.98, "rev-vdW-DF2": 1.89, "optB88-vdW": 1.57, "HSE06-D3(BJ)": 1.96, "ωB97M-V": 2.02, "spread": "0.45 eV (23%)"}, "desorption_barrier_of_the_by_product_eV": {"r²SCAN+rVV10": 1.73, "rev-vdW-DF2": 1.62, "optB88-vdW": 1.71, "HSE06-D3(BJ)": 1.57, "ωB97M-V": 1.57, "spread": "0.16 eV (9%)"}, "vibrations": "calculated", "log10_prefactor_per_second_at_250_C": 12.2, "notes_on_the_results": {"doubts": ["A stretch of its way has no located saddle, and a higher one may lie there."]}}}}, "inhibitor_on_the_clean_surfaces": {"Ru(0001)": {"cell": "1.01 nm², 64 atoms before the gas, 3×3 k-points and 540 eV", "whole_molecule": {"held_by": "1 bond between its O and the face's Ru", "shortest_distances_Å": {"its O to the face's Ru": 2.16}, "its_most_stretched_bond": "O–H, by 4%", "bader_charge_of_the_bound_molecule_e": -0.06, "binding_energy_eV": {"r²SCAN+rVV10": -1.01, "rev-vdW-DF2": -0.82, "optB88-vdW": -0.84, "spread": "0.19 eV (19%)"}, "vibrations": "calculated", "desorption": {"log10_prefactor_per_second_at_250_C": 16.7, "log10_rate_constant_per_second": {"r²SCAN+rVV10": [5.4, 7.6, 9.0], "rev-vdW-DF2": [7.6, 9.3, 10.5], "optB88-vdW": [7.4, 9.2, 10.4], "spread": [2.2, 1.7, 1.5]}}}, "fastest_reaction_by_r²SCAN+rVV10_at_250_C": {"equation": "HCOOH → O₂CH* + H*, by O–H scission", "sort": "scission of its O–H bond", "lengths_at_its_top_Å": {"O–H, parting": 1.43}, "bader_charge_of_the_gas's_atoms_at_its_end_e": -0.89, "vibrations": "calculated and estimated", "log10_prefactor_per_second_at_250_C": 13.4}, "other_reactions": [{"equation": "HCOOH → CHO₂* + H*, by C–H scission", "doubts": ["Some of these results are doubtful; see the notes after them."], "notes_on_the_results": {"doubts": ["Another proposed path, which might be lower, came to nothing in DFT.", "Its saddle is very loose, or another motion's.", "Its reaction energy is that of a lower form of the product, to which no way was calculated."]}}]}, "SiOCH": {"cell": "1.45 nm², 109 atoms before the gas, 1×1 k-points and 540 eV", "whole_molecule": {"held_by": "1 hydrogen bond between its O and the face's H and 1 hydrogen bond between its H and the face's O", "shortest_distances_Å": {"its O to the face's H": 1.8, "its H to the face's O": 2.13}, "bader_charge_of_the_bound_molecule_e": 0.01, "binding_energy_eV": {"r²SCAN+rVV10": -0.79, "rev-vdW-DF2": -0.73, "optB88-vdW": -0.85, "HSE06-D3(BJ)": -0.77, "ωB97M-V": -0.77, "spread": "0.12 eV (15%)"}, "vibrations": "calculated", "desorption": {"log10_prefactor_per_second_at_250_C": 16.6, "log10_rate_constant_per_second": {"r²SCAN+rVV10": [8.5, 10.0, 11.1], "rev-vdW-DF2": [9.2, 10.6, 11.6], "optB88-vdW": [7.7, 9.4, 10.6], "HSE06-D3(BJ)": [8.6, 10.2, 11.2], "ωB97M-V": [8.7, 10.2, 11.2], "spread": [1.5, 1.2, 1.0]}}}, "fastest_reaction_by_r²SCAN+rVV10_at_250_C": {"equation": "OH* + HCOOH → O₂CH* + H₂O", "doubts": ["Some of these results are doubtful; see the notes after them."], "sort": "condensation of its O–H with the face's O–H group", "lengths_at_its_top_Å": {"O–H, parting": 1.17, "Si–O, parting": 1.78, "H–O, forming": 1.23, "Si–O, forming": 1.88}, "reaction_energy_with_the_by_product_in_the_gas_eV": {"r²SCAN+rVV10": 0.07, "rev-vdW-DF2": 0.12, "optB88-vdW": 0.05, "HSE06-D3(BJ)": 0.09, "ωB97M-V": 0.03, "spread": "0.09 eV"}, "desorption_barrier_of_the_by_product_eV": {"r²SCAN+rVV10": 0.39, "rev-vdW-DF2": 0.32, "optB88-vdW": 0.38, "HSE06-D3(BJ)": 0.34, "ωB97M-V": 0.37, "spread": "0.07 eV (18%)"}, "vibrations": "calculated", "log10_prefactor_per_second_at_250_C": 11.4, "notes_on_the_results": {"doubts": ["One of its bonds parts where no saddle was located, so its saddle is that of another stage."]}}, "other_reactions": [{"equation": "HCOOH → O₂CH* + H*, by O–H scission, opening one of the face's Si–O bonds", "notes_on_the_results": {"doubts": ["At 250 °C its product mostly falls back."]}}, {"equation": "HCOOH → CH₂O₂(CH₃)*, with what it took from the face in brackets"}]}}, "inhibitor_layers": {"Ru(0001)": {"form": "a layer of CHO₂ from HCOOH, held by O–Ru bonds (HCOOH → CHO₂* + ½ H₂)", "height_Å": 3.7, "bonds_to_the_face": {"O–Ru": {"for_each_molecule": 2.0, "mean_Å": 2.08}}, "share_of_the_face_hidden_from_above": 0.96, "widest_opening_from_above_Å": 1.5, "widest_opening_with_one_missing_Å": 2.2, "energy_of_adding_the_first_eV": {"r²SCAN+rVV10": -1.51, "rev-vdW-DF2": -1.3, "optB88-vdW": -1.38, "spread": "0.21 eV (14%)"}, "loss_by_heat": {"equation": "CHO₂* → H* + CO₂", "doubts": ["Some of these results are doubtful; see the notes after them."], "reaction_energy_with_the_by_product_in_the_gas_eV": {"rev-vdW-DF2": 0.89, "optB88-vdW": 0.99}, "vibrations": "calculated", "log10_rate_per_molecule_per_second": {"rev-vdW-DF2": [3.7, 5.5, 6.8], "optB88-vdW": [1.8, 3.9]}, "notes_on_the_results": {"doubts": ["A stretch of its way has no located saddle, and a higher one may lie there."]}}, "loss_by_H₂": {"equation": "CHO₂* + H₂ → HCOOH + H*", "reaction_energy_with_the_by_product_in_the_gas_eV": {"rev-vdW-DF2": 0.87, "optB88-vdW": 1.02}, "vibrations": "calculated", "log10_rate_per_molecule_per_second": {"rev-vdW-DF2": [-4.6, -3.1], "optB88-vdW": [-5.6, -3.9, -2.8]}}}, "SiOCH": {"form": "a layer of CHO₂ from HCOOH, held by O–Si bonds, in place of some of the face's OH (HCOOH + OH* → CHO₂* + H₂O)", "doubts": ["Some of these results are doubtful; see the notes after them."], "molecules_in_the_cell": 2, "molecules_per_nm2": 1.4, "height_Å": 1.1, "bonds_to_the_face": {"O–Si": {"for_each_molecule": 1.0, "mean_Å": 1.68}}, "share_of_the_face_hidden_from_above": 0.18, "widest_opening_from_above_Å": 9.2, "widest_opening_with_one_missing_Å": 12.3, "energy_of_adding_the_first_eV": {"r²SCAN+rVV10": 0.07, "rev-vdW-DF2": 0.12, "optB88-vdW": 0.05, "HSE06-D3(BJ)": 0.08, "ωB97M-V": 0.03, "spread": "0.09 eV"}, "loss_by_H₂": {"equation": "CHO₂* + H₂ → HCOOH + H*", "doubts": ["Some of these results are doubtful; see the notes after them."], "reaction_energy_with_the_by_product_in_the_gas_eV": {"r²SCAN+rVV10": 1.05, "rev-vdW-DF2": 0.9, "optB88-vdW": 1.02, "HSE06-D3(BJ)": 0.89, "ωB97M-V": 1.02, "spread": "0.16 eV (15%)"}, "vibrations": "calculated", "log10_rate_per_molecule_per_second": {"r²SCAN+rVV10": [-18.5, -14.4, -11.6], "rev-vdW-DF2": [-17.9, -13.9, -11.2], "optB88-vdW": [-18.7, -14.6, -11.8], "HSE06-D3(BJ)": [-18.3, -14.2, -11.5], "ωB97M-V": [-20.9, -16.3, -13.2], "spread": [3.0, 2.4, 2.0]}, "notes_on_the_results": {"doubts": ["The layer is crowded, in that its weakest molecule gains 0.4 eV less than a lone one in r²SCAN+rVV10. Any one molecule's loss can relieve that, so a fast loss may only thin the layer."]}}, "notes_on_the_results": {"doubts": ["The layer that we call full hides 18% of the face, not counting the face's own groups, and has an opening 9.2 Å wide. Molecules in another form might fill that.", "At 200 °C, with the inhibitor at 100 Pa and what it gives off at 0.1 Pa, this layer's free energy is about 0.3 eV a cell above that of a layer of 1 molecule, by r²SCAN+rVV10 and a lone molecule's thermal terms. So it would fill only with more of the inhibitor, or less of that gas."]}}}, "precursor_on_a_full_layer": {"Ru(0001)": {"note": "These take the layer as given, though r²SCAN+rVV10 doesn't show it to stay at 150 or 250 or 350 °C.", "cell": "1.57 nm², with 148 atoms in the slab and its layer, 2×2 k-points and a cutoff of 540 eV", "not_searched": ["The clean face's reaction Ru(EtCp)₂ → Ru(EtCp)* + EtCp* wasn't searched here."], "whole_molecule": {"held_by": "no bond or hydrogen bond, going by distances", "shortest_distances_Å": {"its H to an inhibitor's O": 2.27}, "height_of_its_Ru_above_the_undisturbed_layer's_highest_heavy_atom_Å": 3.7, "bader_charge_of_the_bound_molecule_e": 0.02, "binding_energy_eV": {"r²SCAN+rVV10": -0.92, "rev-vdW-DF2": -0.76, "optB88-vdW": -1.05, "spread": "0.29 eV (32%)"}, "vibrations": "estimated", "desorption": {"log10_prefactor_per_second_at_250_C": 18.2, "log10_rate_constant_per_second": {"r²SCAN+rVV10": [8.6, 10.5, 11.7], "rev-vdW-DF2": [10.5, 12.0, 13.0], "optB88-vdW": [7.1, 9.3, 10.7], "spread": [3.4, 2.7, 2.3]}}}}, "SiOCH": {"cell": "1.45 nm², with 113 atoms in the slab and its layer, 1×1 k-points and a cutoff of 540 eV", "not_searched": ["The layer leaves no site for exchange of its EtCp with the face's O–H."], "whole_molecule": {"held_by": "no bond or hydrogen bond, going by distances", "height_of_its_Ru_above_the_undisturbed_layer's_highest_heavy_atom_Å": 1.4, "bader_charge_of_the_bound_molecule_e": 0.02, "binding_energy_eV": {"r²SCAN+rVV10": -0.68, "rev-vdW-DF2": -0.61, "optB88-vdW": -0.91, "HSE06-D3(BJ)": -0.78, "ωB97M-V": -0.77, "spread": "0.30 eV (44%)"}, "vibrations": "estimated", "desorption": {"log10_prefactor_per_second_at_250_C": 18.2, "log10_rate_constant_per_second": {"r²SCAN+rVV10": [11.5, 12.8, "at once"], "rev-vdW-DF2": [12.3, "at once", "at once"], "optB88-vdW": [8.7, 10.6, 11.8], "HSE06-D3(BJ)": [10.3, 11.8, 12.8], "ωB97M-V": [10.4, 11.9, 12.9], "spread": [3.6, null, null]}}}}}, "precursor_on_a_layer_with_one_molecule_missing": {"Ru(0001)": {"note": "These take the layer as given, though r²SCAN+rVV10 doesn't show it to stay at 150 or 250 or 350 °C.", "cell": "1.57 nm², with 144 atoms in the slab and its layer, 2×2 k-points and a cutoff of 540 eV", "not_searched": ["The clean face's reaction Ru(EtCp)₂ → Ru(EtCp)* + EtCp* wasn't searched here.", "The products of an attack at the O that anchors the inhibitor, with a ligand going to the face's Ru didn't keep their bonds as DFT relaxed them."], "whole_molecule": {"held_by": "no bond or hydrogen bond, going by distances", "shortest_distances_Å": {"its H to an inhibitor's O": 2.34}, "height_of_its_Ru_above_the_undisturbed_layer's_highest_heavy_atom_Å": 3.4, "bader_charge_of_the_bound_molecule_e": 0.01, "binding_energy_eV": {"r²SCAN+rVV10": -0.9, "rev-vdW-DF2": -0.74, "optB88-vdW": -1.0, "spread": "0.26 eV (29%)"}, "vibrations": "estimated", "desorption": {"log10_prefactor_per_second_at_250_C": 18.2, "log10_rate_constant_per_second": {"r²SCAN+rVV10": [8.9, 10.7, 11.9], "rev-vdW-DF2": [10.8, 12.2, "at once"], "optB88-vdW": [7.7, 9.7, 11.1], "spread": [3.1, 2.5, null]}}}, "fastest_reaction_by_r²SCAN+rVV10_at_250_C": {"equation": "Ru(EtCp)₂ → C₁₄H₁₇Ru* + H*, by C–H scission", "doubts": ["Some of these results are doubtful; see the notes after them."], "sort": "scission of one of its C–H bonds", "lengths_at_its_top_Å": {"C–H, parting": 1.82}, "reaction_energy_eV": {"r²SCAN+rVV10": 0.45, "rev-vdW-DF2": 0.74, "optB88-vdW": 0.64, "spread": "0.29 eV (64%)"}, "vibrations": "estimated", "log10_prefactor_per_second_at_250_C": 12.8, "notes_on_the_results": {"doubts": ["By r²SCAN+rVV10 at 250 °C its H could return within a second, so its rate holds only if that H is carried off.", "Its saddle wasn't followed down to the reactants and the products."]}}}, "SiOCH": {"cell": "1.45 nm², with 111 atoms in the slab and its layer, 1×1 k-points and a cutoff of 540 eV", "whole_molecule": {"held_by": "no bond or hydrogen bond, going by distances", "shortest_distances_Å": {"its H to the face's O": 2.5}, "height_of_its_Ru_above_the_undisturbed_layer's_highest_heavy_atom_Å": 2.4, "bader_charge_of_the_bound_molecule_e": 0.01, "binding_energy_eV": {"r²SCAN+rVV10": -0.66, "rev-vdW-DF2": -0.59, "optB88-vdW": -0.88, "HSE06-D3(BJ)": -0.76, "ωB97M-V": -0.74, "spread": "0.29 eV (44%)"}, "vibrations": "estimated", "desorption": {"log10_prefactor_per_second_at_250_C": 18.2, "log10_rate_constant_per_second": {"r²SCAN+rVV10": [11.7, 13.0, "at once"], "rev-vdW-DF2": [12.6, "at once", "at once"], "optB88-vdW": [9.1, 10.9, 12.0], "HSE06-D3(BJ)": [10.5, 12.0, 13.0], "ωB97M-V": [10.7, 12.2, "at once"], "spread": [3.5, null, null]}}}, "fastest_reaction_by_r²SCAN+rVV10_at_250_C": {"equation": "O–H* + Ru(EtCp)₂ → O–Ru(EtCp)* + EtCpH", "sort": "exchange of its EtCp with the face's O–H", "lengths_at_its_top_Å": {"O–H, parting": 1.26, "H–C, forming": 1.35, "Ru–O, forming": 2.16}, "reaction_energy_with_the_by_product_in_the_gas_eV": {"r²SCAN+rVV10": 2.52, "rev-vdW-DF2": 2.47, "optB88-vdW": 2.13, "HSE06-D3(BJ)": 2.47, "ωB97M-V": 2.53, "spread": "0.40 eV (16%)"}, "desorption_barrier_of_the_by_product_eV": {"r²SCAN+rVV10": 1.44, "rev-vdW-DF2": 1.4, "optB88-vdW": 1.46, "HSE06-D3(BJ)": 1.24, "ωB97M-V": 1.28, "spread": "0.22 eV (15%)"}, "vibrations": "estimated", "log10_prefactor_per_second_at_250_C": 12.6}}}, "comparison": {"about": "These are calculated steps on ideal slabs, and no forecast of whether or where a film grows, even where the methods agree. A rule that we built on such steps called 22 of 50 published cases of selective deposition rightly (44%), where always saying “no selectivity” gets 25. What follows comes from the same states as the rates above. The precursor's uptake is how often an empty site gains it for at least a second. Where the bound molecule stays that long, every collision is assumed to count, less any that a calculated saddle before that state turns back. Otherwise it's the collisions times the chance of its likeliest reaction that leaves its central atom there. It has a range where a product can fall back or carry that atom off, or where the whole molecule, if it ignored its neighbours, would fill most sites but leaves within a second, as the further step that uses that state up takes a second or no time. Where r²SCAN+rVV10 has a by-product leave within that second, its calculated exit is the further step, and gives no range. By our own criterion the inhibitor stays where a lone molecule takes the layer's form within 100 s at 100 Pa, and then can't return to the gas within a second. A form that loses an H to a metal, or an acidic one to a bare metallic nitride's N or a metal's adsorbed O (whose hop to the metal is assumed), stays instead unless it's over 0.2 eV uphill in free energy, with that H adsorbed or gone as H₂ at 0.1 Pa, and always where we lack the H's energy. The layer is then taken to be complete, unless heat removes one of its molecules, or takes one over the top of a scission on a metal (other than a β hydrogen's), within a second, which may only thin it, and the precursor then has no rate. Nor has it where a form that wouldn't last crosses such a top, or loses one of two fragments other than H, sooner than it returns to the gas. Otherwise, where no form stays the surface is taken to be clean, though a few molecules may still break there, and where only another form does, whose layer wasn't calculated, the precursor has no rate. A layer is full by our own cut-off on what a further molecule gains, and a missing molecule's site is as it was before the inhibitor came. Further bonds, cross-links and reactions of a molecule's leftover ligands are left out, and only a few sorts of loss were searched. A form that has given off a by-product is assumed not to return, though on a hydroxylated oxide it might, by taking a neighbouring OH's proton.", "the_inhibitor's_fate": {"Ru(0001)": {"r²SCAN+rVV10": ["thins or decomposes", "thins or decomposes", "thins or decomposes"], "rev-vdW-DF2": ["thins or decomposes", "thins or decomposes", "thins or decomposes"]}, "SiOCH": {"note": "These leave out its decomposition, which has no calculated rate.", "r²SCAN+rVV10": ["stays but may not fill its layer", "stays but may not fill its layer", "stays but may not fill its layer"], "rev-vdW-DF2": ["reacts too slowly to stay", "reacts too slowly to stay", "stays but may not fill its layer"], "optB88-vdW": ["reacts too slowly to stay", "stays but may not fill its layer", "stays but may not fill its layer"], "HSE06-D3(BJ)": ["reacts too slowly to stay", "reacts too slowly to stay", "reacts too slowly to stay"], "ωB97M-V": ["reacts too slowly to stay", "reacts too slowly to stay", "reacts too slowly to stay"]}}, "log10_of_the_precursor's_uptake_on_Ru(0001)_over_that_on_SiOCH": {"without the inhibitor": {"r²SCAN+rVV10": ["18.8 to 22.8", 18.6, 15.6], "rev-vdW-DF2": ["19.1 to 22.0", 17.8, 15.0], "optB88-vdW": ["14.4 to 18.1", 14.7, 12.4], "spread": [4.7, 3.9, 3.2]}}, "at_250_C": {"without the inhibitor": "By r²SCAN+rVV10, on Ru(0001) the precursor binds by 3.2 eV and stays, and is assumed to be taken up at every collision, which is an upper limit, as any barrier on its way in is left out. On Ru(0001) its bound state already has a bond far longer than in the gas, and so is partly reacted. On SiOCH the precursor is taken up by reacting (O–H* + Ru(EtCp)₂ → O–Ru(EtCp)* + EtCpH), at under 10^-10 s⁻¹. On SiOCH part of that reaction's way has no calculated top, so the rate may be too high. Its calculated uptake is at least tenfold faster on Ru(0001) by all 3 methods."}}}